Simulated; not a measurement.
{"formula": "ZrRh", "space_group": "Cmcm", "property": "electric field gradients and quadrupole couplings", "method": {"name": "r²SCAN", "program": "dft", "known_error": "In our tests on 74 crystals, 83 quadrupole couplings of various elements lay typically 10% from the measured ones, and within 25% four times in five, though small ones can be far off."}, "notes": ["The gradients are for atoms at rest. Vzz is the tensor's principal value of largest size. A coupling is the size of eQVzz/h, for the isotope's tabulated quadrupole moment Q (Stone, IAEA, INDC(NDS)-0833, 2021).", "The remaining notes are on the crystal's structure and ground state.", "A crystal with this formula and space group has been made, but this one began from another, predicted structure, and needn't have the same arrangement of atoms."], "caution": "Some of these results are doubtful; see the notes after them.", "structure": {"cell": {"a": 3.216, "b": 10.057, "c": 4.454}, "sites": [["Zr", "4c", 0, 0.1404, 0.25], ["Rh", "4c", 0, 0.4067, 0.25]], "relaxed_in": "r²SCAN", "starting_structure": "a guess, made by putting other elements into a known structure and scaling its cell"}, "values": {"sites": {"Zr": {"Vzz_1e21_V_per_m2": 3.85, "asymmetry": 0.72, "Vzz_axis": "along a", "isotope": "91Zr", "quadrupole_coupling_size_MHz": 16.4, "highest_NQR_line_MHz": 4.54}, "Rh": {"Vzz_1e21_V_per_m2": -2.67, "asymmetry": 0.54}}}, "ground_state": {"method": "r²SCAN", "program": "dft", "energy_above_hull_meV_per_atom": 20, "magnetic_order": "none"}, "notes_on_the_results": {"notes": ["At Rh, a coarser mesh of k-points may change the gradient by up to a quarter, or by 0.04 × 10²¹ V/m² where it is small.", "The remaining notes are on the crystal's structure and ground state.", "The crystal's relaxation moved far from the starting structure.", "The crystal lies 20 meV per atom above another structure of this formula, one from the Materials Project in space group Pnma."]}, "run_times": {"this_property": ["r²SCAN single point with electric field gradients, 2 runs (4 atoms): 17 s (5,616 k-points) and 37 s (13,824 k-points) on 16 vCPUs (Intel Xeon)."]}}